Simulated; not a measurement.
{"formula": "Hf3GeO8", "space_group": "I-42m", "property": "core-level binding energy in X-ray photoemission", "of": {"line": "Ge 3d5/2"}, "method": {"name": "HSE06 without the valence electrons' spin–orbit coupling, with a core electron taken out of one atom in a supercell of 96 atoms, and the valence electrons relaxed (ΔSCF)", "program": "dft", "known_error": "In our tests without moments, this calculation in HSE06 put 15 measured lines of elements past Ti too low by 0.4 to 2.8 eV, so only differences between one element's crystals should be set against measurements."}, "notes": ["The hole leaves the supercell charged. The DFT code adds 0.45 eV for its periodic images, with the electrons' permittivity of 4.3 to 4.6 that it gives in r²SCAN.", "Counted from the valence band's top, an energy tells as much of that top as of the atom's charge, and a spectrum that is counted from the Fermi level would lie higher.", "The energies are the calculation's own, with no measured line to set their scale. In the supercell, the DFT code's search for a lower state of the electrons was off. Satellites, vibrations and surfaces are left out.", "The remaining notes are on the crystal's structure and ground state.", "The gap in r²SCAN is typically 20 to 30% too narrow, by our tests."], "structure": {"cell": {"a": 4.984, "c": 10.442}, "sites": [["Hf", "2a", 0, 0, 0], ["Hf", "4d", 0, 0.5, 0.25], ["Ge", "2b", 0, 0, 0.5], ["O", "8i", 0.1966, 0.1966, 0.1599], ["O", "8i", 0.2148, 0.2148, 0.4113]], "relaxed_in": "r²SCAN", "starting_structure": "a calculated one from the Materials Project"}, "values": {"binding_energy_from_the_valence_band_top_eV": 28.32, "counted_from": "the valence band's top"}, "ground_state": {"method": "r²SCAN", "program": "dft", "energy_above_hull_meV_per_atom": 12, "magnetic_order": "none"}, "notes_on_the_results": {"notes": ["The same calculation in plain r²SCAN gives 29.90 eV. Part of that difference is the core's own, and alike in all of the element's crystals."]}, "run_times": {"this_property": ["HSE06 single point (12 atoms, 72 k-points): 21 s on 16 vCPUs (AMD EPYC).", "r²SCAN DFPT permittivity and Born charges with their ground state (12 atoms, 75 k-points, further k-points of its own for the field's response): 18 s on 4 vCPUs (AMD EPYC).", "pydefect, image-charge correction: 1 s on 4 vCPUs (Intel Xeon).", "HSE06 ΔSCF core-level binding energy from a ground state and a spin-polarised core-hole run (96 atoms, 9 k-points): 32 min on 32 vCPUs (AMD EPYC).", "r²SCAN single point (12 atoms, 72 k-points): 9 s on 4 vCPUs (AMD EPYC).", "r²SCAN ΔSCF core-level binding energy from a ground state and a spin-polarised core-hole run (96 atoms, 9 k-points): 2.6 min on 16 vCPUs (AMD EPYC).", "Together these used 18 vCPU-hours."]}}